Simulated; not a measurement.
{"formula": "Mo2IrPt", "space_group": "Pmm2", "property": "optical response and colour of a metal", "method": {"name": "r²SCAN", "program": "dft", "known_error": "In our tests on 21 metals, its reflectance near 633 nm missed the measured one by 4 percentage points in the median, but by 19 to 28 in copper, TiN and AuAl₂, and in an earlier test by 38 in VN."}, "notes": ["The spectrum is that of independent particles, without local fields or spin–orbit coupling. The free electrons' damping isn't calculated, but taken as 0.1 eV. The transitions between bands are smeared by 0.1 eV, and their lifetimes, which would smooth peaks and dips, are left out.", "A reflectance is a flat surface's at normal incidence, and the colour is that of its mirror reflection in daylight. They and ε are means over polarisations. The film is free-standing and has that mean ε, and the sunlight is AM1.5G. The sphere is far smaller than the wavelength, and a value for a range is a mean over photon energy. The dip is the lowest clear local minimum from 390 to 750 nm, and its place is only rough.", "The lowest plasmon is taken as the first energy at which ε₁ rises through zero with an ε₂ under 2, or under 5 if that zero is sharp. The strongest peak of energy loss can lie far higher. Over 8 eV ε₁ often grazes zero, so the plasmon can be many eV wide, and another zero could have counted. Its energy hasn't been tested against measurement."], "structure": {"cell": {"a": 2.745, "b": 4.448, "c": 4.881}, "sites": [["Mo", "1a", 0, 0, 0], ["Mo", "1b", 0, 0.5, 0.3342], ["Ir", "1c", 0.5, 0, 0.4954], ["Pt", "1d", 0.5, 0.5, 0.8357]], "relaxed_in": "r²SCAN", "starting_structure": "a calculated one from the Open Quantum Materials Database"}, "values": {"unscreened_plasma_energy_of_free_electrons_eV": 5.8, "least_unscreened_plasma_energy_over_polarisations_eV": 4.64, "polarisation_of_plasmon_and_onset": "along a", "lowest_plasmon_eV": 13.01, "interband_onset_eV": null, "reflectance_percent": {"450 nm": 61, "550 nm": 59, "633 nm": 56, "650 nm": 55}, "permittivity_at_633_nm": {"ε1": 15, "ε2": 30}, "dip_in_reflectance": {"wavelength_nm": 690, "reflectance_percent": 55}, "interband_ε2": {"0.5 eV": 47, "0.75 eV": 48, "1 eV": 39, "1.25 eV": 33, "1.5 eV": 30, "2 eV": 30, "3 eV": 34, "5 eV": 12}, "colour_CIELAB": {"L*": 81, "a*": 0, "b*": -3, "C*": 3}, "sunlight_absorbed_by_an_opaque_piece_percent": 38, "daylight_through_a_10_nm_film_percent": 12, "width_of_hyperbolic_range_eV": 0.0, "absorption_of_a_small_sphere_in_water_um2_per_um3": {"400 to 700 nm": 6.7, "700 to 1350 nm": 4.1}, "mean_interband_ε2_from_800_to_2500_nm": 39}, "ground_state": {"method": "r²SCAN", "program": "dft", "energy_above_hull_meV_per_atom": 0, "magnetic_order": "none"}, "notes_on_the_results": {"notes": ["The free electrons' plasma energy is 5.80 eV (6.7 along a, 5.9 along b and 4.6 along c). The plasmon is given for light polarised along a, where the crystal conducts best. That polarisation's ε₁ first rises through zero at 1.20 eV, but with an ε₂ of 39 that is too damped to count as a plasmon. The lowest zero that is sharp, or has little loss, is the plasmon at 13.01 eV.", "Up to 8 eV, the mean ε₂ of the transitions between bands has a local peak of 38 at 2.8 eV. For light polarised along a, the ε₂ of the transitions between bands is already over 1 at 0.3 eV, the lowest energy that is looked at, so no onset is given. A clear window, in which it stays under 1 just above the plasmon, is looked for only where the plasmon lies under 5 eV.", "At 633 nm, depending on the polarisation, it reflects 58% along a, 58% along b and 51% along c, a contrast of 7 points.", "The absorption of a small sphere of it in water has no strong, clear peak between 0.5 and 5 eV, but rises to 38 μm² per μm³ by 5 eV. The sphere's plasmon needs ε₁ near −3.5 and a small ε₂.", "From 3.17 eV to 3.51 eV, ε₁ is negative for one polarisation and positive for another, and that is the widest of several such stretches. But to count as hyperbolic it has to be larger in size than ε₂ in both, and no such range is 0.05 eV wide. Within that stretch it comes nearest at 3.40 eV, where ε is −3.2 + 28i along a, −9.0 + 30i along b and 2.5 + 32i along c."]}, "run_times": {"this_property": ["r²SCAN single point with independent-particle optics (4 atoms, 924 k-points, 39 empty bands, k·p interpolation between the k-points): 25 min on 4 vCPUs (AMD EPYC)."]}}